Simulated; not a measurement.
{"material": "amorphous SiO₂/largely crystalline HfO₂ with an oxide layer of 50% Pm and 50% Sm, at 10.9×10¹⁴ cations/cm²", "family": "thinner and thicker dipole layers between amorphous silica and largely crystalline hafnia", "design": {"dopant": "Pm", "codopant": "Sm", "share": 50, "cations": 12}, "added_cations_1e14_per_cm2": {"Pm": 5.44, "Sm": 5.44}, "method": "Learned potentials made this structure. NEP89 quenched the two films, and PET-MAD relaxed them, and then, with every mass set to 25 u, melted the middle of the stack at 5000 K, held it at 3200 K for 4.5 ps, cooled it to 1400 K in 9 ps and then to 100 K, and relaxed it. r²SCAN in our DFT code at 500 eV (PAW, Γ point, dipole correction) then relaxed it for up to 12 steps, towards 0.12 eV/Å. Atoms tagged 0 stayed where the potentials put them, and those tagged 2 moved as one body. The undoped stacks' and crystalline oxides' values were calculated beforehand in our DFT code, with the same PAW files. A threshold shift is the vacuum step of a blank, which is the same stack with a layer of HfO₂, less this stack's. The learned potential is poor for open 4f shells, so it melted La in place of Pm, and only the DFT relaxation tells the two apart. There Pm is trivalent, with its 4f electrons held in the core, so their levels are left out of the gap. The learned potential is poor for open 4f shells, so it melted Y in place of Sm, and only the DFT relaxation tells the two apart. There Sm is trivalent, with its 4f electrons held in the core, so their levels are left out of the gap. The blank's layer has as many cations as this one. What HSE06 adds to the blank is taken from a blank with eight. No cell was tested for whether bonds still join the silica to the hafnia.", "check_against_measurements": "At this dose the method failed its check. With La, Al and Y, mean shifts from the blank were 0.37 V off, where predicting no shift gives 0.29, though the three came out in the measured order. From the stack with no layer, which wasn't the check's zero, they were 0.20 V off. The measured values were interpolated or scaled from other doses, and the other elements and quantities are unchecked at this one. No measured shift was compared for Pm. No measured shift was compared for Sm.", "limits": "There is no silicon channel, gate metal or fixed charge, and the layer was put at the interface by hand. The potentials have no explicit long-range electrostatics. PET-MAD's energies favour large dipoles more than r²SCAN's do, so it probably exaggerates differences between layers. The slab's free faces can set its gap. The melt's height is fixed by an assumed volume for each oxide, which the added thickness mostly repeats.", "note": "This is one small glass. Its step scatters from glass to glass by 0.6 to 1.2 V, depending on the layer, so only the mean of many is a prediction. A state's shares are as our DFT code divides it among the atoms, and another division would give other shares.", "caution": "Some of these results are doubtful; see the notes after them.", "zero_of_the_shifts": "The blank only adds HfO₂ to HfO₂, which should shift nothing, yet its vacuum step lies 0.41 ± 0.05 V from that of the stack with no layer, for an unknown cause. So the zero of these shifts is unsure by about that much, and those from the blank were mostly more negative than the measured ones.", "threshold_shift_of_all_cells_V": {"mean": -0.766, "standard_error": 0.071, "cells": 128, "mean_from_the_stack_with_no_layer": -0.356}, "r2SCAN": {"vacuum_step_hafnia_less_silica_eV": -0.922, "slab_gap_eV": 3.886, "highest_filled_state_shares": {"O": 0.95, "Si": 0.0, "Hf": 0.04, "Pm": 0.0, "Sm": 0.0}, "lowest_empty_state_shares": {"O": 0.59, "Si": 0.02, "Hf": 0.06, "Pm": 0.12, "Sm": 0.21}, "threshold_shift_V": 0.828, "largest_force_left_eV_per_angstrom": 0.074, "dopants": {"Pm": {"effective_coordination_number": 5.81, "oxygen_bond_angstrom": 2.397, "share_of_its_oxygens_on_Si": 0.11, "share_of_its_oxygens_on_Hf": 0.67}, "Sm": {"effective_coordination_number": 4.98, "oxygen_bond_angstrom": 2.296, "share_of_its_oxygens_on_Si": 0.45, "share_of_its_oxygens_on_Hf": 0.27}}, "Si_O_Si_bridges": 44, "oxygens_on_one_Si": 8, "O_O_bonds": 0}, "HSE06_on_that_structure": {"vacuum_step_hafnia_less_silica_eV": -1.011, "slab_gap_eV": 4.897}, "structure_from_the_learned_potentials": {"cell_angstrom": [10.5, 10.5, 31.0], "elements": "O O O O Si O O Si O O O Si O O Si O O Si O O O O O O O O O O Si O Si O Si O O Si O Si O O O O Si O Si O O Si O O Si Si Si O O Si O O O O O Si Si O Si Si O Si Si Si O O O O O O O O O O O Hf Hf O Hf Hf O O O O O O O O O O O O O Hf O Hf O Hf O O O Hf O O O O Hf O O O O O Hf O Hf O Hf Hf Hf Hf Hf Hf Hf Hf O O O Hf Hf O O Hf O O O Hf O Hf Pm Sm O O Sm Pm O O O Pm Pm O Sm Pm O O Sm O O O O O O O O Sm O Pm O Sm", "tags": "101111010100111100110011010010011000100010010101010101110000000101001001112111112221212111222121222222121211122211112212112111112122122222221112111111111111111111111111111111", "positions_angstrom": [[0.936, 1.959, 10.049], [8.316, 8.392, 5.643], [4.158, 1.135, 13.137], [3.128, 2.751, 11.236], [1.208, 4.276, 13.146], [9.061, 1.467, 11.138], [6.318, 6.711, 5.465], [3.362, 1.252, 11.763], [1.421, 1.264, 5.719], [6.493, 1.053, 10.354], [6.534, 1.057, 6.144], [5.37, 5.598, 6.156], [5.6, 9.094, 10.478], [3.93, 4.927, 9.861], [8.697, 9.24, 11.681], [0.246, 3.283, 12.27], [9.181, 1.003, 5.785], [1.27, 0.757, 9.016], [6.458, 6.712, 10.674], [7.64, 10.25, 12.34], [0.269, 9.429, 5.92], [5.67, 9.144, 5.952], [7.73, 5.481, 12.711], [3.929, 7.381, 9.58], [2.613, 5.385, 7.76], [4.843, 4.298, 12.404], [7.86, 4.992, 8.321], [8.038, 2.604, 7.502], [3.662, 4.276, 11.337], [3.978, 0.631, 5.92], [2.709, 4.539, 6.376], [9.025, 6.119, 10.326], [5.06, 7.597, 10.78], [3.137, 3.019, 6.673], [5.168, 0.045, 8.217], [8.206, 8.943, 8.544], [1.197, 9.885, 9.828], [0.126, 0.5, 6.302], [1.202, 4.577, 5.783], [2.591, 0.856, 8.089], [0.525, 5.643, 13.751], [9.595, 8.329, 7.965], [6.825, 8.054, 6.226], [4.543, 7.26, 12.287], [2.78, 1.459, 6.588], [3.897, 0.467, 10.47], [8.992, 4.563, 5.981], [7.863, 6.42, 11.418], [10.44, 6.802, 5.991], [3.775, 6.263, 14.963], [10.389, 5.257, 6.464], [1.205, 9.668, 11.424], [3.793, 6.082, 8.6], [10.203, 9.649, 12.051], [9.458, 3.64, 10.001], [7.515, 1.242, 11.629], [3.939, 5.173, 5.488], [8.042, 10.459, 7.978], [7.034, 8.044, 7.855], [0.086, 0.824, 7.915], [4.993, 6.322, 7.557], [9.786, 8.22, 6.35], [7.77, 4.099, 6.971], [8.377, 9.019, 10.122], [9.235, 4.966, 9.19], [5.317, 0.047, 9.832], [6.305, 4.276, 6.313], [5.329, 0.082, 6.594], [10.209, 2.574, 10.907], [7.97, 1.132, 6.866], [10.423, 5.112, 8.098], [1.91, 8.316, 11.74], [4.799, 4.918, 19.722], [2.032, 1.62, 19.78], [5.692, 6.947, 25.481], [9.9, 5.12, 19.893], [1.799, 10.476, 21.84], [9.828, 3.395, 21.843], [0.324, 0.689, 16.424], [4.539, 10.477, 21.941], [8.455, 1.696, 23.719], [1.735, 8.693, 25.107], [4.321, 10.444, 24.008], [7.401, 8.411, 20.275], [9.569, 3.446, 24.008], [5.819, 5.016, 21.413], [5.733, 5.191, 23.525], [8.22, 6.827, 18.006], [8.23, 3.547, 18.111], [7.067, 10.465, 21.677], [8.134, 6.942, 25.533], [2.882, 10.444, 25.532], [3.206, 5.194, 23.72], [7.184, 1.437, 19.612], [0.442, 6.946, 25.479], [4.549, 1.58, 19.895], [5.692, 3.443, 25.483], [0.484, 8.692, 23.522], [2.883, 3.443, 25.535], [1.734, 5.193, 25.107], [8.134, 10.443, 25.531], [6.987, 8.693, 25.109], [1.961, 9.069, 19.698], [1.735, 1.692, 25.107], [9.76, 6.98, 21.836], [0.483, 5.194, 23.521], [7.098, 3.328, 21.495], [0.722, 8.677, 21.379], [4.98, 6.936, 21.73], [3.206, 1.695, 23.719], [8.457, 8.693, 23.718], [8.454, 5.195, 23.717], [8.771, 6.888, 19.932], [4.652, 9.146, 19.784], [1.849, 3.396, 21.584], [1.83, 6.974, 21.431], [8.133, 3.445, 25.535], [5.733, 1.686, 23.525], [3.758, 7.922, 16.213], [0.482, 1.685, 23.523], [3.278, 3.405, 19.944], [4.543, 3.399, 21.814], [6.985, 1.692, 25.109], [5.798, 8.826, 21.399], [3.158, 0.022, 20.385], [0.828, 5.171, 21.344], [0.655, 1.724, 21.37], [8.597, 3.47, 20.11], [4.32, 3.445, 24.011], [5.963, 1.649, 21.356], [2.883, 6.943, 25.533], [5.734, 8.692, 23.525], [9.784, 10.417, 21.776], [9.571, 10.445, 24.006], [6.986, 5.194, 25.11], [3.206, 8.694, 23.718], [0.442, 3.446, 25.477], [4.321, 6.946, 24.008], [5.693, 10.445, 25.481], [0.442, 10.444, 25.479], [2.096, 5.017, 19.678], [8.474, 10.342, 20.168], [9.728, 1.692, 19.793], [9.571, 6.944, 24.006], [7.224, 8.495, 16.768], [3.421, 3.991, 15.932], [3.786, 3.323, 17.926], [1.9, 3.405, 14.329], [9.062, 6.689, 14.302], [3.365, 6.992, 19.476], [7.134, 6.583, 15.302], [1.915, 0.488, 12.163], [2.337, 5.003, 12.122], [0.324, 9.055, 17.383], [5.155, 1.146, 17.6], [9.418, 8.268, 15.684], [8.886, 1.574, 17.296], [6.52, 5.15, 17.627], [2.492, 8.837, 14.83], [7.079, 2.291, 12.712], [2.493, 7.113, 13.29], [6.98, 1.401, 16.166], [5.077, 6.93, 17.504], [4.964, 9.517, 16.514], [7.352, 5.44, 20.184], [3.873, 1.792, 15.722], [5.516, 4.076, 15.349], [8.454, 7.747, 12.308], [9.938, 8.636, 19.749], [5.775, 2.104, 14.354], [2.28, 7.621, 17.425], [2.11, 0.742, 14.736], [8.562, 10.081, 18.065], [5.71, 5.693, 13.776]]}, "structure_after_r2SCAN": {"cell_angstrom": [10.5, 10.5, 31.0], "elements": "O O O O Si O O Si O O O Si O O Si O O Si O O O O O O O O O O Si O Si O Si O O Si O Si O O O O Si O Si O O Si O O Si Si Si O O Si O O O O O Si Si O Si Si O Si Si Si O O O O O O O O O O O Hf Hf O Hf Hf O O O O O O O O O O O O O Hf O Hf O Hf O O O Hf O O O O Hf O O O O O Hf O Hf O Hf Hf Hf Hf Hf Hf Hf Hf O O O Hf Hf O O Hf O O O Hf O Hf Pm Sm O O Sm Pm O O O Pm Pm O Sm Pm O O Sm O O O O O O O O Sm O Pm O Sm", "tags": "101111010100111100110011010010011000100010010101010101110000000101001001112111112221212111222121222222121211122211112212112111112122122222221112111111111111111111111111111111", "positions_angstrom": [[0.965, 2.001, 9.996], [8.316, 8.392, 5.643], [4.206, 0.993, 13.014], [3.209, 2.625, 11.085], [1.228, 4.09, 13.078], [9.092, 1.342, 10.93], [6.318, 6.711, 5.465], [3.361, 1.144, 11.686], [1.421, 1.264, 5.719], [6.442, 1.031, 10.33], [6.534, 1.057, 6.144], [5.37, 5.598, 6.156], [5.666, 9.038, 10.44], [3.962, 4.912, 9.85], [8.67, 9.224, 11.683], [0.181, 3.174, 12.234], [9.181, 1.003, 5.785], [1.27, 0.757, 9.016], [6.442, 6.638, 10.69], [7.64, 10.281, 12.314], [0.269, 9.429, 5.92], [5.67, 9.144, 5.952], [7.818, 5.402, 12.634], [3.921, 7.383, 9.559], [2.613, 5.385, 7.76], [4.831, 4.133, 12.39], [7.86, 4.992, 8.321], [8.038, 2.604, 7.502], [3.682, 4.159, 11.279], [3.978, 0.631, 5.92], [2.709, 4.539, 6.376], [9.052, 6.155, 10.289], [5.064, 7.569, 10.747], [3.137, 3.019, 6.673], [5.168, 0.045, 8.217], [8.206, 8.943, 8.544], [1.117, 9.894, 9.816], [0.126, 0.5, 6.302], [1.202, 4.577, 5.783], [2.591, 0.856, 8.089], [0.603, 5.441, 13.767], [9.595, 8.329, 7.965], [6.825, 8.054, 6.226], [4.501, 7.248, 12.23], [2.78, 1.459, 6.588], [3.843, 0.279, 10.424], [8.992, 4.563, 5.981], [7.885, 6.397, 11.389], [10.44, 6.802, 5.991], [3.811, 6.243, 14.902], [10.389, 5.257, 6.464], [1.167, 9.634, 11.4], [3.793, 6.082, 8.6], [10.185, 9.584, 12.073], [9.424, 3.639, 10.001], [7.561, 1.237, 11.512], [3.939, 5.173, 5.488], [8.042, 10.459, 7.978], [7.034, 8.044, 7.855], [0.086, 0.824, 7.915], [4.993, 6.322, 7.557], [9.786, 8.22, 6.35], [7.77, 4.099, 6.971], [8.38, 9.01, 10.12], [9.235, 4.966, 9.19], [5.307, -0.015, 9.82], [6.305, 4.276, 6.313], [5.329, 0.082, 6.594], [10.188, 2.524, 10.833], [7.97, 1.132, 6.866], [10.423, 5.112, 8.098], [1.883, 8.274, 11.63], [4.858, 4.831, 19.453], [2.083, 1.497, 19.524], [5.749, 6.801, 25.191], [9.974, 4.993, 19.593], [1.861, 10.341, 21.575], [9.885, 3.273, 21.557], [0.57, 0.528, 16.27], [4.601, 10.327, 21.656], [8.511, 1.549, 23.429], [1.791, 8.546, 24.818], [4.378, 10.297, 23.718], [7.447, 8.282, 19.945], [9.625, 3.299, 23.718], [5.87, 4.881, 21.136], [5.789, 5.044, 23.235], [8.264, 6.638, 17.752], [8.22, 3.48, 17.874], [7.13, 10.312, 21.4], [8.19, 6.795, 25.244], [2.939, 10.297, 25.242], [3.262, 5.048, 23.43], [7.211, 1.242, 19.298], [0.498, 6.799, 25.19], [4.605, 1.405, 19.623], [5.749, 3.297, 25.193], [0.541, 8.545, 23.232], [2.939, 3.297, 25.245], [1.79, 5.047, 24.817], [8.19, 10.296, 25.242], [7.043, 8.546, 24.819], [2.0, 8.933, 19.435], [1.791, 1.545, 24.818], [9.828, 6.841, 21.549], [0.539, 5.048, 23.231], [7.135, 3.17, 21.186], [0.784, 8.538, 21.099], [5.014, 6.793, 21.449], [3.262, 1.548, 23.429], [8.513, 8.546, 23.428], [8.51, 5.048, 23.428], [8.843, 6.752, 19.652], [4.66, 8.943, 19.55], [1.902, 3.264, 21.328], [1.901, 6.838, 21.155], [8.19, 3.298, 25.245], [5.789, 1.539, 23.236], [3.848, 7.873, 16.157], [0.539, 1.538, 23.234], [3.353, 3.269, 19.721], [4.597, 3.255, 21.525], [7.042, 1.545, 24.82], [5.851, 8.672, 21.108], [3.204, -0.126, 20.115], [0.892, 5.037, 21.059], [0.706, 1.592, 21.086], [8.646, 3.384, 19.846], [4.376, 3.298, 23.722], [6.022, 1.482, 21.069], [2.939, 6.796, 25.243], [5.79, 8.545, 23.235], [9.849, 10.276, 21.481], [9.628, 10.298, 23.716], [7.042, 5.047, 24.82], [3.262, 8.547, 23.428], [0.499, 3.299, 25.187], [4.377, 6.799, 23.719], [5.749, 10.298, 25.191], [0.498, 10.297, 25.19], [2.171, 4.876, 19.402], [8.527, 10.201, 19.896], [9.762, 1.584, 19.513], [9.627, 6.798, 23.716], [7.283, 8.396, 16.717], [3.409, 3.943, 15.846], [3.951, 3.141, 17.765], [1.918, 3.15, 14.196], [9.119, 6.561, 14.328], [3.417, 6.852, 19.292], [7.126, 6.547, 15.271], [1.89, 0.448, 12.136], [2.33, 4.829, 12.045], [0.423, 8.96, 17.21], [5.275, 1.094, 17.385], [9.464, 8.251, 15.605], [9.011, 1.496, 17.039], [6.539, 5.082, 17.435], [2.547, 8.825, 14.792], [7.266, 2.389, 12.528], [2.41, 7.05, 13.266], [7.042, 1.324, 15.961], [5.102, 6.852, 17.417], [5.102, 9.451, 16.465], [7.43, 5.331, 19.974], [3.942, 1.696, 15.59], [5.59, 4.077, 15.325], [8.383, 7.736, 12.302], [10.004, 8.487, 19.454], [5.844, 2.1, 14.167], [2.326, 7.484, 17.286], [2.237, 0.633, 14.643], [8.671, 9.941, 17.807], [5.729, 5.719, 13.661]]}, "notes_on_the_results": {"known_limit": "Where our DFT code holds a lanthanide's 4f shell in the core, it uses pslibrary's PAW files with an added f projector. That projector was set by agreement with VASP, so a repeat in VASP isn't wholly independent. "}, "run_times": ["melt and quench of 2 cells with the learned potential PET-MAD, 64 runs (174 atoms): 3,325 to 5,804 s each on 4 vCPUs (AMD EPYC, Intel Xeon).", "r²SCAN relaxation in our DFT code, 128 runs (174 atoms): 193 to 1,130 s each on 16 vCPUs (AMD EPYC, Intel Xeon).", "HSE06 single point in our DFT code, 4 runs (174 atoms): 570 to 1,102 s each on 16 vCPUs (AMD EPYC, Intel Xeon)."]}